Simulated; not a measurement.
{"formula": "Tl3PmSb2S6", "space_group": "C2/m", "property": "band gap", "method": {"name": "HSE06, without phonons or spin–orbit coupling, but for the values that name the coupling", "program": "our DFT code", "known_error": "In our tests on six semiconductors with 4f electrons in the core, HSE06's gap was narrower than the measured one, mostly an edge of absorption, by 0.35 eV on average and by up to 0.6."}, "notes": ["Real 4f levels can lie within the gap, and absorb light below it.", "Coordinates of k are in the reciprocal axes of the conventional cell.", "The remaining notes are on the crystal's structure and ground state.", "Pm is calculated as trivalent, with its 4f electrons held in the core, so their moment and levels are left out. Its PAW file is pslibrary's, regenerated with an added f projector that was set by agreement with VASP.", "The ground state's values with spin–orbit coupling are our DFT code's without it, plus the changes that VASP finds in r²SCAN, since our DFT code can't add it with our PAW files that hold 4f electrons in the core."], "caution": "The crystal's structure or ground state is in some doubt; see the notes after the results.", "structure": {"cell": {"a": 7.009, "b": 12.125, "c": 7.721, "beta": 107.57}, "sites": [["Tl", "2a", 0, 0, 0], ["Tl", "4g", 0, 0.3357, 0], ["Pm", "2d", 0, 0.5, 0.5], ["Sb", "4h", 0, 0.1663, 0.5], ["S", "4i", 0.2271, 0, 0.7023], ["S", "8j", 0.2391, 0.3305, 0.7067]], "relaxed_in": "r²SCAN+rVV10", "starting_structure": "a calculated one from the Alexandria database"}, "values": {"band_gap_eV": 1.32, "gap_type": "indirect", "valence_top_at": "Γ", "conduction_bottom_at": "zone-boundary point k = (0, 1, 0)", "least_direct_gap_eV": 1.42, "least_direct_gap_at": "zone-boundary point k = (0, 1, 0)", "band_gap_with_spin_orbit_eV": 1.2, "least_direct_gap_with_spin_orbit_eV": 1.3}, "ground_state": {"method": "r²SCAN+rVV10", "program": "our DFT code", "energy_above_hull_meV_per_atom": 28, "band_gap_eV": 1.05, "band_gap_with_spin_orbit_eV": 0.92, "magnetic_order_without_4f_moments": "none"}, "notes_on_the_results": {"notes": ["The gap with spin–orbit coupling is HSE06's, less the 0.12 eV that the coupling takes from the gap in VASP's r²SCAN on this structure. That is only an estimate, and may be too wide, since VASP's band edges weren't searched for. The least direct gap with it is estimated in the same way. The coupling can't be added in our DFT code, since our PAW files with 4f electrons in the core are only scalar-relativistic.", "The remaining notes are on the crystal's structure and ground state.", "The ground state's band edges weren't searched for again with spin–orbit coupling, so its gap with that may be too wide."]}, "run_times": {"this_property": ["Our DFT code, HSE06 single point with band energies (12 atoms, 48 k-points, bands at 5 k-points): 2.8 min on 16 vCPUs (AMD EPYC)."]}}